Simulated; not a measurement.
{"formula": "Sr2Ag2Sn3", "space_group": "C2/m", "property": "orbital make-up of the electronic states", "method": {"name": "r²SCAN, with Löwdin's projections of the states", "program": "our DFT code", "known_error": "In our tests on 61 crystals, our DFT code and VASP agreed within 0.05 eV on a centre and 1 point on a share nine times in ten, but another choice of orbitals often changes a share by 10 to 60% of itself, and typically moves a centre by 0.1 eV, or by 0.3 for an early metal's d and 0.7 for a metal's p."}, "notes": ["Our DFT code projects the states on free atoms' orbitals, made orthogonal by Löwdin's method, and our own script averages over energy, so counts and shares are approximate.", "A shell's centre is the mean energy of the middle 80% of its filled states, over all its element's atoms, and its marks are the means around their 10% and 90% points. Its count includes its share of the bonds, so a formally empty shell has one too.", "Energies are from the Fermi level, and states are counted down to −12 eV, or −17 for Sn 5s and Sn 5p. A shell may have gaps between its marks, so its centre is a mean and needn't be a level. Weight in a distant band can pull a mark far out, and the centre too.", "Densities of states are of both spins, and are converged to about 5%, except beside narrow peaks and in dips. Those at the Fermi level are averaged over about 0.1 eV, so beside a steep edge they take in its tail.", "The rest of the states lies in shells that aren't named, such as most elements' outer s, or in no orbital, as between the atoms. Most metals' empty p shells aren't projected on, so their neighbours' counts and shares take in part of that weight.", "The empty d shell of Sr is projected on for the shares, and not for the counts.", "The d shell of Sr is wide enough to take in part of the neighbours' states, so its weight at the Fermi level can be too high.", "These states are calculated without spin–orbit coupling, which would split Sn 5p."], "values": {"filled_shells": {"Ag 4d": {"electrons_per_atom": 9.8, "centre_eV": -5.03, "lower_mark_eV": -5.5, "upper_mark_eV": -4.4}, "Sn 5s": {"electrons_per_atom": 1.7, "centre_eV": -7.05, "lower_mark_eV": -9.1, "upper_mark_eV": -2.1}, "Sn 5p": {"electrons_per_atom": 3.2, "centre_eV": -2.34, "lower_mark_eV": -5.9, "upper_mark_eV": -0.4}}, "states_at_the_fermi_level_per_eV_per_atom": 0.48, "mean_states_per_eV_per_atom_in_ranges_from_the_fermi_level": {"−1.5 to 0 eV": 0.53, "−0.3 to 0 eV": 0.52, "0 to 0.3 eV": 0.45, "0 to 1.5 eV": 0.34}, "shares_at_the_fermi_level_percent": {"Sn 5p": 49, "Sr 4d": 30, "Sn 5s": 6, "Ag 4d": 4, "the rest": 12}, "states_at_the_fermi_level_per_eV_per_atom_of_its_element": {"Sr 4d": 0.5, "Ag 4d": 0.064, "Sn 5s": 0.067, "Sn 5p": 0.54}}, "structure": {"cell": {"a": 11.549, "b": 4.684, "c": 7.717, "beta": 113.19}, "sites": [["Sr", "4i", 0.3506, 0, 0.2166], ["Ag", "4i", 0.3552, 0, 0.7457], ["Sn", "2a", 0, 0, 0], ["Sn", "4i", 0.1089, 0, 0.4445]], "relaxed_in": "r²SCAN", "starting_structure": "a calculated one from the Alexandria database"}, "ground_state": {"method": "r²SCAN", "program": "our DFT code", "energy_above_hull_meV_per_atom": 122, "magnetic_order": "none"}, "notes_on_the_results": {"notes": ["Within 1.5 eV of the Fermi level the density of states, per eV and atom and averaged over about 0.1 eV, is highest (0.70) at −1.15 eV. It stays above half of that from −1.88 to +0.47 eV, which reaches beyond those 1.5 eV. Within 1.5 eV of the Fermi level it is lowest (0.26) at +1.15 eV.", "The remaining notes are on the crystal's structure and ground state.", "Another structure of this formula, one from Alexandria in space group Cmcm, lies 113 meV per atom below the crystal."]}, "run_times": {"this_property": ["Our DFT code, r²SCAN single point with density of states, 2 runs (7 atoms, 320 k-points, 2,250-point k-mesh for the density of states): 50 to 69 s each on 16 vCPUs (Intel Xeon).", "Of these, the runs added for the analysis of the shells (methods run: r²SCAN) used 13 vCPU-minutes.", "Of these, the runs added for the analysis of the Fermi level (methods run: r²SCAN) used 18 vCPU-minutes.", "A calculation may also rest on runs that weren't added for it."]}}